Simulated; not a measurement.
{"formula": "Bi", "space_group": "R-3m", "property": "sound speeds, the Debye temperature, and rough estimates of the thermal conductivity", "method": {"name": "Christoffel's equation for sound, starting from the crystal as relaxed in r²SCAN+D3", "program": "dft", "run_in": "r²SCAN+D3", "by_quantity": ["Debye temperature, longitudinal speed of sound, transverse speed of sound: r²SCAN+D3, from the elastic constants"], "in_general": "The elastic constants, from strained cells in the ground state's own method, give the speeds and the Debye temperature. Cahill's model gives the conductivity of a glass, and Slack's formula a rough one for the crystal, with no scattering calculated and the anharmonicity guessed from Poisson's ratio. In our test on 51 measured crystals, with r²SCAN's elastic constants, Slack's was typically off by a factor of 2.6, either way. The ground state's own program gives the stresses. Our own scripts fit the elastic constants to them, and apply the published formulas."}, "structure": {"cell": {"a": 4.515, "c": 12.082}, "sites": [["Bi", "6c", 0, 0, 0.2333]], "relaxed_in": "r²SCAN+D3", "starting_structure": "a measured one from the Crystallography Open Database"}, "values": {"longitudinal_sound_speed_of_a_polycrystal_in_km/s": 2.4, "shear_sound_speed_of_a_polycrystal_in_km/s": 1.31, "Debye_mean_of_the_sound_speeds_in_km/s": 1.39, "highest_sound_speed_in_any_direction_in_km/s": 2.97, "lowest_sound_speed_in_any_direction_in_km/s": 0.99, "acoustic_impedance_of_a_polycrystal_in_MRayl": 23.4, "Debye_temperature_from_the_elastic_constants_in_K": 126, "least_lattice_thermal_conductivity_at_300_K_by_Cahill's_model_in_W/(m_K)": 0.26, "lattice_thermal_conductivity_at_300_K_by_Slack's_formula_in_W/(m_K)": null}, "notes_on_the_results": {"notes": ["Sound, from the elastic constants by the DFT code's r²SCAN+D3: in a polycrystal 2.40 km/s lengthwise and 1.31 in shear, from a bulk modulus of 33.7 GPa, a shear modulus of 16.8 GPa and a density of 9.76 g/cm³. Its acoustic impedance is 23.4 MRayl.", "The three waves' speeds in km/s are 2.86, 1.85 and 0.99 along a; 1.83, 1.27 and 1.27 along c. Over all directions they range from 0.99 to 2.97.", "Debye temperature: 126 K, from a mean speed of 1.39 km/s, which is over the single crystal's directions and weights the slowest waves most.", "Cahill's model gives 0.26 W/(m K) at 300 K for the conductivity that its lattice would have as a glass, which is roughly the least that it could have.", "In r²SCAN+D3 it is a metal, whose electrons carry and scatter heat, so Slack's estimate is left out."]}, "run_times": {"this_calculation": ["r²SCAN+D3 relaxation in a fixed cell for the elastic constants, 4 runs (2 atoms, 18×18×18 k-mesh, 4 steps): 40 to 98 s each on 16 vCPUs, summing to 4.8 min."]}}